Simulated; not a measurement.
{"formula": "Rb3TlU2Te6", "space_group": "C2/m", "property": "magnetic ordering temperature, exchange couplings and magnons", "method": {"name": "r²SCAN linear response, with a classical Monte Carlo", "program": "The DFT code and UppASD 6.0.2", "known_error": "Our tests had too few crystals with such spins to give its error."}, "notes": ["These values belong to the calculated collinear order, which may well not be the real one, and another order would have others.", "The spins are turned slightly, with all the electrons free to relax, and the energy is mapped on E = −Σ J e·e over pairs of unit vectors, so a positive J favours parallel spins.", "The response is on a k-mesh of 36 points, with 252 empty bands and a smearing of 0.05 eV.", "The Curie–Weiss temperature is much rougher than an ordering temperature, and can have the wrong sign where couplings compete.", "With the same couplings, quantum spins S would have mean-field and Curie–Weiss temperatures (S + 1)/S times as large as these classical ones.", "The remaining notes are on the crystal's structure and ground state.", "A partly filled 5f shell has several states in r²SCAN, and a calculation can end in one that is up to 0.1 eV per atom above the lowest, with another gap and another ranking of the magnetic orders.", "The ground state's moments on uranium are the spins alone, without the orbital moments that spin–orbit coupling brings. The real moments on uranium, and their order, may be quite different, or they may vanish.", "With moments on an open 5f shell, the gap in r²SCAN+rVV10 was typically one to two thirds of HSE06's in our tests, both without spin–orbit coupling, which may narrow them.", "r²SCAN+rVV10 can choose the wrong magnetic order, or give one to a crystal that really has none."], "caution": "Some of these results are doubtful; see the notes after them.", "values": {"neel_temperature_K": null}, "structure": {"cell": {"a": 21.131, "b": 4.624, "c": 10.03, "beta": 105.69}, "sites": [["Rb", "2a", 0, 0, 0], ["Rb", "4i", 0.3466, 0, 0.6611], ["Tl", "2c", 0, 0, 0.5], ["U", "4i", 0.3313, 0, 0.1662], ["Te", "4i", 0.171, 0, 0.6314], ["Te", "4i", 0.178, 0, 0.057], ["Te", "4i", 0.4747, 0, 0.2456]], "relaxed_in": "r²SCAN+rVV10", "starting_structure": "a calculated one from the Alexandria database"}, "ground_state": {"method": "r²SCAN+rVV10", "program": "dft", "energy_above_hull_meV_per_atom": 12, "magnetic_order": "antiferromagnetic"}, "notes_on_the_results": {"notes": ["Because of the f moments of U, none of the figures below is given as a value.", "In this calculation it is an insulator. Its spins are U 2.02 μB, with what they induce around them. Spin–orbit coupling is left out, and the functional describes the f moments of U badly, so what follows may be far from the truth.", "The chief couplings in meV, each with the first atom's number of such neighbours and how their spins lie: U–U +3.51 (2 at 4.62 Å, opposed), +5.20 (1 at 4.70 Å, parallel), −3.28 (1 at 4.70 Å, opposed), −0.22 (1 at 8.05 Å, opposed), −0.08 (1 at 8.05 Å, parallel), −0.21 (1 at 9.55 Å, opposed), −0.14 (1 at 9.55 Å, opposed), −0.08 (2 at 9.81 Å, opposed).", "All of one atom's couplings add up to: U +1.92 meV. In such a sum each counts as positive where it favours this order. The model fades them out between 7 and 14 Å, and each sum is of the faded ones, though the chief couplings are given whole. Pairs that the crystal's symmetry relates have different couplings in this order, which no Heisenberg model on a rigid lattice would give. One cause may be that the order strains the cell, so that the pairs' lengths differ from those listed by up to 0.03 Å. The couplings are therefore averaged, and then add up to: U −6.70 meV. In the model, parallel spins lie 7.4 meV per spin below this order, with the structure held.", "Cooled in UppASD, the model ends in another collinear order, 8.0 meV per spin below this order. In that state the U–U pairs at 4.62 Å that are opposed in this order have a mean cosine of +1.00, and the U–U pairs at 4.70 Å that are opposed in this order have a mean cosine of +1.00. That is for the averaged couplings. With those that were calculated, a small turn lowers this order's energy markedly, so a canted state or another order may lie lower.", "In a classical Monte Carlo (UppASD) the cooled state orders at 15 K, against 36 K in mean field. That state isn't the collinear order that was calculated. Couplings from small turns may not hold so far from the calculated order, so they suggest only that turning some spins would lower it. In one direction its order has next to no stiffness, since its layers or chains are hardly coupled or since couplings cancel, and a lone layer or chain of such spins never quite orders. So the Monte Carlo's figure is only an estimate: the temperature at which the order spreads across the finite sample that was simulated, or across one of its layers. Whether and where the real crystal orders would depend on its anisotropy and on quantum fluctuations, which are left out. The Curie–Weiss temperature is +32 K for these classical spins.", "In our tests this response put near neighbours' couplings up to about 4 meV too far in favour of the order that it started from. With couplings as weak as these, that can decide whether the order is stable, and raise its temperature and its magnons' energies and speeds.", "The remaining notes are on the crystal's structure and ground state.", "In its magnetic order, a distortion strains the crystal by up to 0.4% and shifts atoms by up to 0.01 Å, which is averaged out in the structure that is given.", "The ground state's band edges weren't searched for again with spin–orbit coupling, so its gap with that may be too wide."]}, "run_times": {"this_property": ["r²SCAN single point (24 atoms, 18 k-points, spin-polarised, light settings): 43 s on 16 vCPUs (Intel Xeon).", "r²SCAN single point with exchange couplings (24 atoms, 36 k-points, spin-polarised): 40 min on 32 vCPUs (Intel Xeon).", "UppASD, classical Heisenberg Monte Carlo temperature scan with the model's ground state (4 spins and 102 couplings per cell, supercells of some thousands of spins): 27 s on 16 vCPUs (AMD EPYC).", "Together these used 22 vCPU-hours."]}}